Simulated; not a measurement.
{"reaction": "[Ce(C₂H₄O₂)(OH)(H₂O)₇]³⁺ + e⁻ ⇌ [Ce(C₂H₃O₂)(H₂O)₇]²⁺ + H₂O", "what": "Reduction of Ce(IV) with 1 × acetate, at a net charge of +3, to Ce(III), with no proton", "ligand": {"name": "acetate", "as_a_neutral_molecule": "C₂H₄O₂", "SMILES_without_its_movable_protons,_and_with_its_donors_numbered": "[O-:1]C(C)=[O:2]"}, "about": "An equilibrium in water at 25 °C and infinite dilution, of the sort that decides what wet etches, cleans and polishes dissolve and keep in solution. A complex here has one central atom, and is given in its lowest form found, with whatever number of bound waters that has. Ions and ligands are crossed to fill series, so many of these species would really precipitate, polymerise or react further, or form too slowly to be seen, and none of that is considered.", "series": ["Reduction of M(IV) with 1 × acetate, at a net charge of +3, to M(III), with no proton", "Reduction of Ce(IV) with 1 × L, at a net charge of +3, to Ce(III), with no proton", "Reduction of Ce(IV) with n × acetate, at a net charge of +4 − n, to Ce(III), with no proton", "Reduction of Ce(IV) with 1 × acetate, at a net charge of q, to Ce(III), with no proton"], "method": {"solvent": "There are two models of the water, both inside a continuum. The fuller one gives each solute 12 explicit outer waters, beyond any that are bound to its centre. The other has no outer waters. The continuum has no hydrogen bonds, and hydrates small or highly charged ions too weakly, so without outer waters a reaction that neutralises charge is often too favourable by many powers of ten.", "structures": "The learned potential OrbMol-v2, with a cheap continuum and corrections from DFT, searched the number of bound waters, the donors, the protons' places, the shape and the conformation. The lowest forms were then relaxed in B3LYP-D4 by PySCF, in C-PCM water with SMD's radii, with def2-SVP on H to F, def2-TZVP on heavier atoms (less the main groups' f functions), and diffuse functions on N, chalcogens and halogens. They were ranked by their free energy in ωB97M-V, the main method, less 8 kJ/mol for each bound water, which is our estimate of its gain from outer waters. The lowest was given outer waters, as were any close second and any likely form with one or two more bound waters, which may last only among outer ones. The lowest of those was then taken, by that method and the potential's vibrations, or by DFT's own where those were in doubt. It's used in every method. The model with no outer waters uses the form from which that cluster was begun, which needn't be its own lowest. Except under its clusters, a species is described below as it is with no outer waters.", "outer_waters": "The learned potential searched about 250 arrangements of the outer waters on that form, and B3LYP-D4 relaxed the whole of the likeliest cluster in which the solute keeps its protons and ligands. Its vibrations are from one-sided differences of DFT's forces, less the potential's estimate of their anharmonic error. A solute X has the chemical potential of X(H₂O)₁₂, less that of (H₂O)₁₂ at a twelfth of the liquid's concentration. One minimum so stands for the liquid's many arrangements. Bound waters may come off as it relaxes, which leaves more than 12 outer ones, and those further ones are subtracted at water's own chemical potential. The solute's conformation isn't searched again among the waters, so it may keep an inner hydrogen bond that they would really open. A free ligand, or an ion with only water's ligands, usually has the mean of two or three independent searches. Any CCSD(T) value with outer waters is ωB97M-V's, plus what CCSD(T) changes in the reaction without them, in which each proton is for this counted as H₃O⁺ less H₂O. There is none if a species has another form among the waters.", "free_energies": "All methods share the terms for nuclear motion: a rigid rotor with B3LYP-D4's unscaled harmonic vibrations, from differences of its forces, with Grimme's free-rotor entropy for modes under about 100 cm⁻¹. Small imaginary wavenumbers, which waters' nearly free turns often give, count as real. The terms include the spin's multiplicity and the symmetry number, which for a complex and its clusters is that of its donors on the nearest ideal polyhedron, halved if it's chiral and its ligand isn't. A linear complex has the whole molecule's, if that is larger. Other forms, conformers and orbital degeneracy aren't counted. Solutes are at 1 mol/L, and water is the pure liquid.", "stand_ins": "So it searched again, with a closed-shell element standing in for the centre, for the forms and outer waters of [Ce(C₂H₄O₂)(OH)(H₂O)₇]³⁺, and for the forms and outer waters of [Ce(C₂H₃O₂)(H₂O)₇]²⁺. DFT relaxed both results with the real element, and the second was taken if it was clearly lower or a new form.", "energies": "Final energies are single points by PySCF, in the def2-TZVPD basis with density fitting, in SMD's continuum of water at 25 °C, with SMD18's radii for Br and I and at least 2 Å for each metal. Elements past Kr have def2's scalar-relativistic core potentials, and there is no other relativity, no spin–orbit coupling and no counterpoise correction. The second continuum is C-PCM, with 1.2 times the van der Waals radii (1.32 Å for H, and at least 2.4 Å for metals) and no surface tensions. The values in a vacuum are on the same structures. There most ions with two or more negative charges don't bind their last electrons, which only the basis holds in. Ce has def2-TZVP, with no diffuse functions. Open shells are unrestricted. Several fillings of the centre's open shell were tried where its levels lie close. ", "water": "With outer waters, a water molecule's chemical potential is the step from (H₂O)₁₂ to (H₂O)₁₃, by the means of about 16 searches of each. Without them, it's that of one molecule in the continuum, at 55.34 mol/L.", "protons": "With outer waters, the proton's chemical potential is calculated, as the step from (H₂O)₁₂ to H⁺(H₂O)₁₂. Without them it isn't calculated: its hydration free energy is −1112.5 kJ/mol, which Tissandier and colleagues derived from measurements (as given by Kelly, Cramer and Truhlar, J. Phys. Chem. B 111, 408).", "electrons": "The electron is at the standard hydrogen electrode, with H₂ gas at 1 bar calculated in the same method.", "properties": "Charges, spins and Wiberg's bond orders are of ωB97M-V's orbitals in SMD, in intrinsic atomic orbitals that are built on the free atoms' Hartree–Fock orbitals. The frontier levels are that calculation's too, where the lowest empty one is often a diffuse state, and the dipole is about the centre of mass.", "tests": "Of 464 species that were searched again with twice the starts, 13 came out over 14 kJ/mol lower with outer waters, which is 2.5 powers of ten in a constant, and 13 as much higher. The largest fall was 25 kJ/mol. Of 925 searches of outer waters on ions that had several, 1 ended over 25 kJ/mol above their middle one, or the lower of two. Such a stray is left out, but wouldn't be noticed in a complex with a ligand, which nearly always has only one. In 189 reactions with no outer waters, ωB97M-V/def2-QZVPPD was 2.9 kJ/mol from the main method on average (4.2% of their free energies' mean size). In 189 reactions with no outer waters, ωB97M-V by Psi4 was 0.9 kJ/mol from the main method on average (1.3% of their free energies' mean size).", "runs": "The runs below include those on rival forms, whose warnings needn't apply to the forms that are used."}, "results": [{"model": "with 12 outer waters", "equation": "[Ce(C₂H₄O₂)(OH)(H₂O)₇]³⁺ + e⁻ ⇌ [Ce(C₂H₃O₂)(H₂O)₇]²⁺ + H₂O", "known_error": "Against 76 potentials that were measured, or follow from measured constants, ωB97M-V's values with 12 outer waters were 0.20 V off on average (34% of their mean size), with a mean error of +0.12. The other methods' average misses were: PBE0-D3(BJ) 0.19, r²SCAN-D4 0.31, CCSD(T) 0.08 (on 12). Between like-charged cases that differ only in the ion or the ligand, the 104 changes were off by 35% of their measured mean size, and 96% of the 83 of 0.2 V or more had the right sign. Within one oxidation state, the 46 changes were off by 14% of their measured mean size, and 100% of the 35 of 0.2 V or more had the right sign. The check of ωB97M-V, whose marks were 0.3 V, 50% and 85%, was passed. For the 11 with this case's charges, the mean error was +0.10, with a standard deviation of 0.11. For the 3 with this ion, the mean error was +0.38. Too few have this ligand to give an error for those.", "scatter": "Independent searches of one solute's outer waters scatter by about 6 kJ/mol, which here is a standard deviation of about 0.08 in the value.", "standard potential against the hydrogen electrode, in V": {"ωB97M-V": 1.96, "PBE0-D3(BJ)": 2.02, "r²SCAN-D4": 1.01}, "agreement": "The 3 methods agree in sign, and span 1.01, or 52% of ωB97M-V's value. They share the structures and the model of the water, whose errors aren't in that spread."}, {"model": "with no outer waters", "equation": "[Ce(C₂H₄O₂)(OH)(H₂O)₇]³⁺ + e⁻ ⇌ [Ce(C₂H₃O₂)(H₂O)₇]²⁺ + H₂O", "known_error": "Against 76 potentials that were measured, or follow from measured constants, ωB97M-V's values with no outer waters were 0.47 V off on average (83% of their mean size), with a mean error of +0.43. The other methods' average misses were: PBE0-D3(BJ) 0.36, r²SCAN-D4 0.27, LC-ωPBE-D3(BJ) 0.44, CCSD(T) 0.29 (on 12). Between like-charged cases that differ only in the ion or the ligand, the 104 changes were off by 29% of their measured mean size, and 99% of the 83 of 0.2 V or more had the right sign. Within one oxidation state, the 46 changes were off by 18% of their measured mean size, and 100% of the 35 of 0.2 V or more had the right sign. The check of ωB97M-V, whose marks were 0.3 V, 50% and 85%, was missed. For the 11 with this case's charges, the mean error was +0.71, with a standard deviation of 0.29. For the 3 with this ion, the mean error was +0.79. Too few have this ligand to give an error for those.", "standard potential against the hydrogen electrode, in V": {"ωB97M-V": 2.5, "PBE0-D3(BJ)": 2.33, "r²SCAN-D4": 1.38, "LC-ωPBE-D3(BJ)": 2.77}, "agreement": "The 4 methods agree in sign, and span 1.39, or 56% of ωB97M-V's value. They share the structures and the model of the water, whose errors aren't in that spread.", "in_another_continuum": {"ωB97M-V in C-PCM": 2.74}}], "free_energy's_parts_kJ_per_mol, with H₂ as the reductant": {"ωB97M-V energy in a vacuum": 151.0, "ωB97M-V SMD solvation": 790.7, "the protons' cited hydration": -1112.5, "B3LYP-D4 nuclear motion, with spin and symmetry": -69.9, "total with no outer waters": -240.7, "ωB97M-V change to the model with outer waters": 51.7, "total with 12 outer waters": -189.0}, "species": [{"species": "[Ce(C₂H₄O₂)(OH)(H₂O)₇]³⁺", "spin": "singlet", "coordination_number": 9, "shape": "capped square antiprismatic", "bonds_to_the_centre": [{"donor": "carboxyl O of C₂H₄O₂", "B3LYP-D4_lengths_Å": [2.453], "ωB97M-V_bond_orders": [0.42]}, {"donor": "OH", "B3LYP-D4_lengths_Å": [2.055], "ωB97M-V_bond_orders": [1.38]}, {"donor": "H₂O", "B3LYP-D4_lengths_Å": [2.496, 2.534, 2.542, 2.553, 2.553, 2.56, 2.564], "ωB97M-V_bond_orders": [0.39, 0.35, 0.35, 0.35, 0.34, 0.34, 0.32]}], "ωB97M-V_charges_e": {"Ce": 1.45, "C₂H₄O₂": 0.19, "H₂O, on average": 0.21, "OH": -0.14}, "the_ligands'_movable_protons_are_on": {"carboxyl O": 1}, "most_positive_proton": {"on": "O", "ωB97M-V_charge_e": 0.443, "B3LYP-D4_bond_length_Å": 0.972}, "ωB97M-V_levels_eV": {"highest filled": -11.613, "lowest empty": -2.438}, "ωB97M-V_dipole_D": 10.84, "ωB97M-V_SMD_solvation_energy_kJ_per_mol": -1759.5, "B3LYP-D4_zero_point_energy_kJ_per_mol": 642.5, "symmetry_number": 0.5, "searched": {"relaxations by the learned potential": 704, "constitutions ranked by DFT": 90, "forms that DFT began to relax": 22}, "other_forms": [{"form": "[Ce(C₂H₃O₂)(H₂O)₈]³⁺", "spin": "singlet", "shape": "capped square antiprismatic", "donors": {"carboxyl O of C₂H₃O₂": 1, "H₂O": 8}, "free_energy_above_it_with_no_outer_waters_kJ_per_mol": {"ωB97M-V": -0.2, "PBE0-D3(BJ)": -3.1, "r²SCAN-D4": -8.4, "LC-ωPBE-D3(BJ)": 4.9}}, {"form": "[Ce(C₂H₄O₂)(OH)(H₂O)₆]³⁺", "spin": "singlet", "shape": "square antiprismatic", "donors": {"carboxyl O of C₂H₄O₂": 1, "H₂O": 6, "OH": 1}, "the_ligands'_movable_protons_are_on": {"carboxyl O": 1}, "free_energy_above_it_with_no_outer_waters_kJ_per_mol": {"ωB97M-V": 6.0, "PBE0-D3(BJ)": 2.1, "r²SCAN-D4": 10.1, "LC-ωPBE-D3(BJ)": 0.0}}], "B3LYP-D4_harmonic_wavenumbers_cm⁻¹": "32 41 46 62 68 74 79 90 98 100 111 121 130 131 146 152 158 163 166 170 180 189 202 208 212 225 228 232 234 237 248 249 259 275 321 335 359 365 382 391 399 446 452 482 484 488 502 505 521 527 546 603 621 643 920 934 1022 1047 1324 1368 1397 1423 1478 1547 1555 1556 1557 1566 1567 1570 1665 3050 3135 3184 3193 3727 3738 3740 3740 3743 3745 3746 3754 3807 3820 3821 3823 3825 3827 3828", "B3LYP-D4_atoms_Å": "Ce 0.000 0.000 0.000; O 2.070 -1.066 -0.773; C 3.214 -0.753 -1.133; C 4.204 -1.761 -1.614; O 3.646 0.483 -1.097; H 4.746 -1.374 -2.488; H 3.703 -2.708 -1.848; H 4.940 -1.926 -0.810; O -1.236 2.197 -0.409; O -2.440 -0.478 -0.224; O -0.882 -1.631 1.765; O -0.002 0.351 -2.025; O 1.662 1.952 -0.021; O -0.599 1.186 2.180; O 1.776 -0.243 1.802; O -0.341 -2.359 -0.860; H 2.953 1.099 -0.722; H -1.598 2.268 -1.307; H -1.973 2.397 0.190; H -2.987 0.234 -0.594; H -2.870 -0.749 0.604; H -0.741 -2.542 1.457; H -0.453 -1.575 2.634; H 0.487 -0.143 -2.705; H 1.904 2.289 0.859; H 1.351 2.720 -0.531; H -1.501 1.010 2.496; H -0.515 2.154 2.154; H 2.246 -1.092 1.812; H 1.422 -0.120 2.698; H 0.400 -2.633 -1.426; H -1.143 -2.468 -1.396", "forms_compared_with_outer_waters": {"about": "Each is from its own search, and as DFT left it. Their free energies are by ωB97M-V and the learned potential's vibrations, and are unsure by about 10 kJ/mol. ", "forms": [{"form": "[Ce(C₂H₄O₂)(OH)(H₂O)₇]³⁺", "spin": "singlet", "shape": "capped square antiprismatic", "donors": {"carboxyl O of C₂H₄O₂": 1, "H₂O": 7, "OH": 1}, "the_ligands'_movable_protons_are_on": {"carboxyl O": 1}, "free_energy_kJ_per_mol": 0}, {"form": "[Ce(C₂H₃O₂)(H₂O)₈]³⁺", "spin": "singlet", "shape": "capped square antiprismatic", "donors": {"carboxyl O of C₂H₃O₂": 1, "H₂O": 8}, "free_energy_kJ_per_mol": 21}]}, "its_clusters_with_outer_waters": [{"hydrogen_bonds_given_to_the_outer_waters": 13, "hydrogen_bonds_taken_from_them": 4, "ωB97M-V_charge_on_them_e": 0.73, "B3LYP-D4_bonds_to_the_centre_Å": {"carboxyl O of C₂H₄O₂": [2.606], "OH": [2.06], "H₂O": [2.423, 2.488, 2.493, 2.523, 2.567, 2.576, 2.684]}, "ωB97M-V_chemical_potential_less_that_with_no_outer_waters_kJ_per_mol": -42.5}], "the_first_cluster's_B3LYP-D4_atoms_Å": "Ce 0.000 0.000 0.000; O 2.253 -0.971 -0.878; C 3.362 -0.529 -1.196; C 4.435 -1.394 -1.776; O 3.673 0.740 -1.071; H 5.416 -1.119 -1.365; H 4.464 -1.217 -2.864; H 4.215 -2.452 -1.590; O -1.622 1.920 -0.563; O -2.221 -0.919 -0.307; O -0.874 -1.425 2.100; O -0.020 0.020 -2.060; O 1.476 1.974 -0.373; O -0.500 1.461 2.051; O 1.822 -0.177 1.685; O 0.123 -2.492 -0.375; H 2.875 1.262 -0.733; H -2.102 1.801 -1.420; H -2.319 1.927 0.135; H -2.684 -0.949 -1.182; H -2.888 -0.899 0.414; H -0.628 -2.344 1.908; H -0.415 -1.180 2.935; H 0.394 -0.689 -2.635; H 1.468 2.593 0.399; H 1.301 2.564 -1.173; H -1.465 1.673 2.071; H -0.031 2.329 1.986; H 2.578 -0.815 1.618; H 1.548 -0.170 2.626; H 1.035 -2.631 -0.683; H -0.455 -2.764 -1.132; O -1.333 -3.094 -2.616; H -2.041 -2.426 -2.760; H -1.738 -3.959 -2.778; O -2.865 1.633 -3.000; H -2.073 1.849 -3.551; H -3.559 2.260 -3.254; O 0.868 3.749 1.566; H 0.292 4.281 0.964; H 1.342 4.366 2.142; O -3.559 -0.836 2.074; H -4.222 -1.441 2.439; H -2.676 -1.177 2.346; O 3.926 -1.893 1.709; H 3.913 -2.542 0.988; H 4.760 -1.413 1.586; O -3.168 1.821 1.695; H -3.749 2.465 2.127; H -3.506 0.923 1.923; O 1.054 3.667 -2.350; H 0.552 3.167 -3.035; H 0.381 4.190 -1.866; O -0.362 1.936 -3.963; H -0.168 1.206 -3.323; H -0.046 1.629 -4.826; O 0.451 -0.095 4.076; H 0.508 0.045 5.033; H 0.019 0.693 3.683; O 0.900 -1.898 -3.681; H 1.703 -2.293 -3.307; H 0.169 -2.504 -3.418; O -0.779 4.561 -0.444; H -1.175 3.657 -0.492; H -1.523 5.181 -0.437; O -3.236 -1.049 -2.790; H -3.169 -0.082 -2.998; H -4.171 -1.282 -2.891"}, {"species": "[Ce(C₂H₃O₂)(H₂O)₇]²⁺", "spin": "doublet", "spins_tried": ["doublet"], "ωB97M-V_⟨S²⟩": 0.75, "coordination_number": 9, "shape": "tricapped trigonal prismatic", "bonds_to_the_centre": [{"donor": "carboxyl O of C₂H₃O₂", "B3LYP-D4_lengths_Å": [2.533, 2.566], "ωB97M-V_bond_orders": [0.35, 0.32]}, {"donor": "H₂O", "B3LYP-D4_lengths_Å": [2.593, 2.604, 2.608, 2.611, 2.612, 2.616, 2.65], "ωB97M-V_bond_orders": [0.29, 0.29, 0.29, 0.28, 0.29, 0.28, 0.27]}], "ωB97M-V_charges_e": {"Ce": 1.47, "C₂H₃O₂": -0.59, "H₂O, on average": 0.16}, "ωB97M-V_spin_on_the_centre": 1.01, "most_positive_proton": {"on": "O", "ωB97M-V_charge_e": 0.428, "B3LYP-D4_bond_length_Å": 0.971}, "ωB97M-V_levels_eV": {"highest filled": -9.016, "lowest empty": 0.239}, "ωB97M-V_dipole_D": 15.47, "ωB97M-V_SMD_solvation_energy_kJ_per_mol": -938.1, "B3LYP-D4_zero_point_energy_kJ_per_mol": 566.8, "symmetry_number": 0.5, "searched": {"relaxations by the learned potential": 960, "constitutions ranked by DFT": 105, "forms that DFT began to relax": 27}, "other_forms": [{"form": "[Ce(C₂H₃O₂)(H₂O)₈]²⁺", "spin": "doublet", "shape": "capped square antiprismatic", "donors": {"carboxyl O of C₂H₃O₂": 1, "H₂O": 8}, "free_energy_above_it_with_no_outer_waters_kJ_per_mol": {"ωB97M-V": 4.5, "PBE0-D3(BJ)": 3.6, "r²SCAN-D4": -1.5, "LC-ωPBE-D3(BJ)": 8.7}}, {"form": "[Ce(C₂H₃O₂)(H₂O)₇]²⁺", "spin": "doublet", "shape": "dodecahedral", "donors": {"carboxyl O of C₂H₃O₂": 1, "H₂O": 7}, "free_energy_above_it_with_no_outer_waters_kJ_per_mol": {"ωB97M-V": 3.1, "PBE0-D3(BJ)": -3.6, "r²SCAN-D4": 1.2, "LC-ωPBE-D3(BJ)": 0.1}}], "B3LYP-D4_harmonic_wavenumbers_cm⁻¹": "43 46 48 55 70 77 79 82 92 102 103 106 110 115 120 121 125 131 140 146 150 151 158 180 192 194 205 214 229 232 240 258 267 294 302 307 308 312 330 377 401 405 406 408 420 471 481 614 681 952 1014 1048 1346 1396 1421 1485 1521 1561 1565 1571 1572 1573 1573 1576 3042 3127 3164 3755 3756 3756 3758 3758 3760 3761 3834 3835 3835 3837 3838 3840 3840", "B3LYP-D4_atoms_Å": "Ce 0.000 0.000 0.000; O 1.874 0.724 -1.542; C 2.669 -0.213 -1.208; C 4.057 -0.267 -1.791; O 2.299 -1.081 -0.358; H 4.448 -1.292 -1.780; H 4.070 0.142 -2.810; H 4.714 0.360 -1.164; O -0.094 2.608 0.083; O 1.655 0.865 1.820; O 0.155 -2.096 1.519; O -1.575 0.979 -1.828; O -0.176 -1.807 -1.878; O -2.330 -1.263 0.025; O -1.429 0.688 2.081; H 0.469 2.968 0.788; H -0.969 3.002 0.230; H 1.297 0.934 2.719; H 2.436 0.293 1.897; H 1.065 -2.388 1.691; H -0.251 -2.000 2.395; H -1.185 1.695 -2.355; H -1.886 0.327 -2.476; H 0.555 -2.445 -1.873; H -0.986 -2.339 -1.844; H -2.294 -2.092 0.528; H -3.036 -0.746 0.443; H -1.046 1.344 2.685; H -1.750 -0.029 2.650", "forms_compared_with_outer_waters": {"about": "Each is from its own search, and as DFT left it. Their free energies are by ωB97M-V and the learned potential's vibrations, and are unsure by about 10 kJ/mol. ", "forms": [{"form": "[Ce(C₂H₃O₂)(H₂O)₇]²⁺", "spin": "doublet", "shape": "capped square antiprismatic", "donors": {"carboxyl O of C₂H₃O₂": 2, "H₂O": 7}, "free_energy_kJ_per_mol": 0}, {"form": "[Ce(C₂H₃O₂)(H₂O)₈]²⁺", "spin": "doublet", "shape": "capped square antiprismatic", "donors": {"carboxyl O of C₂H₃O₂": 1, "H₂O": 8}, "free_energy_kJ_per_mol": 7}]}, "its_clusters_with_outer_waters": [{"hydrogen_bonds_given_to_the_outer_waters": 12, "hydrogen_bonds_taken_from_them": 5, "ωB97M-V_charge_on_them_e": 0.44, "B3LYP-D4_bonds_to_the_centre_Å": {"carboxyl O of C₂H₃O₂": [2.586, 2.598], "H₂O": [2.575, 2.593, 2.605, 2.612, 2.616, 2.682, 2.696]}, "ωB97M-V_chemical_potential_less_that_with_no_outer_waters_kJ_per_mol": -6.8}], "the_first_cluster's_B3LYP-D4_atoms_Å": "Ce 0.000 0.000 0.000; O 1.360 0.529 -2.135; C 2.463 0.096 -1.689; C 3.703 0.119 -2.541; O 2.516 -0.394 -0.515; H 3.838 -0.886 -2.976; H 3.609 0.845 -3.359; H 4.588 0.340 -1.928; O 0.558 2.550 0.172; O 1.565 0.588 2.097; O -0.173 -1.833 1.970; O -1.492 1.146 -1.803; O 0.385 -2.314 -1.064; O -2.214 -1.262 -0.481; O -1.766 1.059 1.607; H 1.490 2.766 -0.115; H 0.513 2.821 1.102; H 0.998 0.983 2.802; H 1.881 -0.270 2.446; H 0.761 -2.089 2.108; H -0.462 -1.471 2.841; H -1.420 2.127 -1.765; H -2.451 0.976 -1.682; H 1.043 -2.887 -0.589; H -0.437 -2.826 -1.102; H -2.442 -1.981 0.149; H -3.011 -0.698 -0.569; H -1.289 1.407 2.396; H -2.395 0.387 1.967; O -3.458 2.885 0.467; H -3.998 3.351 1.122; H -2.842 2.305 0.981; O 4.601 -0.872 1.091; H 4.672 0.028 1.468; H 3.927 -0.742 0.375; O -1.433 3.881 -1.235; H -0.662 3.589 -0.700; H -2.199 3.718 -0.642; O -3.410 -0.828 2.769; H -3.312 -1.713 2.347; H -4.356 -0.700 2.932; O 3.104 3.061 -0.517; H 3.544 2.703 0.293; H 3.319 4.005 -0.530; O 3.990 1.828 1.767; H 4.233 2.376 2.528; H 3.095 1.458 1.975; O -4.126 0.664 -0.988; H -4.118 1.506 -0.473; H -4.900 0.697 -1.569; O -1.212 -0.871 4.372; H -1.234 -1.443 5.154; H -2.127 -0.870 4.001; O -0.263 1.589 3.841; H -0.591 0.772 4.289; H -0.221 2.289 4.508; O 2.237 -3.774 0.269; H 2.391 -3.289 1.110; H 1.932 -4.655 0.536; O 2.619 -2.066 2.469; H 3.439 -1.666 2.062; H 2.892 -2.437 3.321; O -2.515 -3.109 1.519; H -2.654 -4.067 1.533; H -1.567 -2.944 1.732"}], "run_times": ["a search by a learned potential (OrbMol-v2, with a cheap continuum), with single points by B3LYP-D4 in C-PCM water in PySCF, 3 runs (3 to 35 atoms): 18 to 1,427 s each on 8 vCPUs (AMD EPYC, Intel Xeon).", "relaxation of the likeliest forms by B3LYP-D4 in C-PCM water, in PySCF, 9 runs (26 to 35 atoms): 409 to 3,592 s each on 16 vCPUs (AMD EPYC, Intel Xeon).", "a search by a learned potential (OrbMol-v2, with a cheap continuum), with single points and forces by B3LYP-D4 in C-PCM water in PySCF, 4 runs (26 to 35 atoms): 1,741 to 3,769 s each on 8 vCPUs (AMD EPYC).", "a search by a learned potential (OrbMol-v2, with a cheap continuum and a closed-shell stand-in for the centre), with single points and forces by B3LYP-D4 in C-PCM water in PySCF, 3 runs (32 to 35 atoms): 1,668 to 4,011 s each on 8 vCPUs (AMD EPYC, Intel Xeon).", "relaxation of the likeliest forms by B3LYP-D4 in C-PCM water, in PySCF (3 atoms): 17 s on 4 vCPUs (AMD EPYC).", "vibrations by B3LYP-D4 in C-PCM water, in PySCF, 2 runs (2 to 3 atoms): 5 to 7 s each on 4 vCPUs (AMD EPYC).", "def2-TZVPD single points in PySCF, in four functionals in SMD water, and in ωB97M-V also in C-PCM and a vacuum, 3 runs (2 to 23 atoms): 5 to 1,381 s each on 4 vCPUs (AMD EPYC, Intel Xeon).", "def2-TZVPD single points in PySCF, in four functionals in SMD water, and in ωB97M-V also in C-PCM and a vacuum, 18 runs (26 to 35 atoms): 830 to 1,746 s each on 8 vCPUs (AMD EPYC, Intel Xeon).", "vibrations by B3LYP-D4 in C-PCM water, in PySCF, 5 runs (29 to 32 atoms): 928 to 1,787 s each on 32 vCPUs (AMD EPYC, Intel Xeon).", "vibrations by B3LYP-D4 in C-PCM water, in PySCF (29 atoms): 2,299 s on 16 vCPUs (AMD EPYC).", "a search of outer waters by a learned potential (OrbMol-v2, with a cheap continuum), 4 runs (65 to 68 atoms): 1,781 to 1,991 s each on 32 vCPUs (AMD EPYC).", "relaxation with outer waters by B3LYP-D4 in C-PCM water, in PySCF, 8 runs (65 to 68 atoms): 1,646 to 3,863 s each on 32 vCPUs (AMD EPYC, Intel Xeon).", "a search of outer waters by a learned potential (OrbMol-v2, with a cheap continuum), with a closed-shell stand-in for the centre, 4 runs (65 to 68 atoms): 1,596 to 2,377 s each on 32 vCPUs (AMD EPYC, Intel Xeon).", "def2-TZVPD single points in PySCF, in three functionals in SMD water, 4 runs (65 to 68 atoms): 1,822 to 2,240 s each on 32 vCPUs (AMD EPYC, Intel Xeon).", "vibrations with outer waters by B3LYP-D4 in C-PCM water, in PySCF, 12 runs (65 to 68 atoms): 2,351 to 5,722 s each on 32 vCPUs (AMD EPYC, Intel Xeon).", "a search by a learned potential (OrbMol-v2, with a cheap continuum and a closed-shell stand-in for the centre), with single points by B3LYP-D4 in C-PCM water in PySCF (35 atoms): 2,697 s on 8 vCPUs (AMD EPYC).", "relaxation by B3LYP-D4 in C-PCM water, in PySCF (2 atoms): 17 s on 4 vCPUs (AMD EPYC)."]}